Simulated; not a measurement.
{"formula": "PbGa2Br8", "space_group": "C2/m", "property": "refractive index and optical absorption", "method": {"name": "r²SCAN with spin–orbit coupling, by independent particles, with the shift that would give HSE06's gap without the coupling, and without excitons, local fields or phonons", "program": "dft", "known_error": "In our tests it missed 15 measured gaps of compounds of Tl, Pb or Bi by 0.4 eV on average, mostly too low, and eight refractive indices were 4% too high."}, "notes": ["Each transition is smeared by 0.1 eV, which limits how well an onset is placed.", "Local fields would lower the index and the absorption most for light polarised perpendicular to its chains.", "In our tests on five halides of Tl or Pb, HSE06's gap with the coupling was 0.4 to 1.0 eV narrower than the measured one.", "The remaining notes are on the crystal's structure and ground state.", "Without spin–orbit coupling, the gap in r²SCAN+rVV10 of a halide of Tl or Pb is typically about 10% too narrow.", "With spin–orbit coupling a gap in r²SCAN+rVV10 is usually too narrow, so it needn't be nearer the real one than the gap without."], "caution": "The crystal's structure or ground state is in some doubt; see the notes after the results.", "structure": {"cell": {"a": 14.122, "b": 8.022, "c": 6.66, "beta": 96.64}, "sites": [["Pb", "2a", 0, 0, 0], ["Ga", "4i", 0.1854, 0, 0.6333], ["Br", "4i", 0.1849, 0, 0.2791], ["Br", "4i", 0.3413, 0, 0.7748], ["Br", "8j", 0.0983, 0.2331, 0.73]], "relaxed_in": "r²SCAN+rVV10", "starting_structure": "a calculated one from the Open Quantum Materials Database"}, "values": {"refractive_index_at_long_wavelengths": 1.94, "electronic_permittivity": 3.75, "refractive_index_at_589_nm": 2.0, "refractive_index_at_589_nm_by_polarisation": {"along b": 1.93, "at 24° from c": 2.02, "at 17° from a": 2.06}, "birefringence_at_long_wavelengths": 0.107, "birefringence_at_589_nm": 0.125, "abbe_number": 18, "onset_of_direct_absorption_at_1_per_μm_eV": 3.99, "onset_above_band_gap_eV": 0.22, "onset_of_direct_absorption_at_10_per_μm_eV": 4.02, "direct_absorption_at_589_nm_per_μm": 0, "efficiency_of_an_ideal_solar_cell_0.5_μm_thick_by_direct_absorption_percent": 0.0}, "ground_state": {"method": "r²SCAN+rVV10", "program": "dft", "energy_above_hull_meV_per_atom": 21, "magnetic_order": "none"}, "notes_on_the_results": {"notes": ["Every transition is moved up by 0.69 eV, which without the coupling would make the least direct gap 4.35 eV, as in HSE06. The coupling narrows r²SCAN's least direct gap by 0.36 eV, to 3.30 eV, which the shift makes 3.99 eV. It narrows r²SCAN's band gap by 0.38 eV, and the same change turns the 4.14 eV in HSE06 into 3.77 eV.", "All polarisations reach 1 per μm together, at 3.99 eV.", "Up to 11 eV, the mean ε₂, smoothed by 0.1 eV, has peaks of 2.6 at 4.2 eV, 3.8 at 6.2 eV, 4.2 at 7.8 eV and 4.2 at 10.0 eV.", "Without the coupling, by the same functional and shift, absorption would reach 1 per μm at 4.38 eV, which is 0.24 eV above its band gap of 4.14 eV; the spread between polarisations would be 0.19 eV; the index at 589 nm would be 1.97; the Abbe number would be 22.3; a film's efficiency would be 0.0%.", "The remaining notes are on the crystal's structure and ground state.", "The crystal's relaxation moved far from the starting structure.", "The crystal lies 21 meV per atom above another structure of this formula, one from Alexandria in space group C2/c."]}, "run_times": {"this_property": ["r²SCAN single point, 2 runs (11 atoms): 10 s (30 k-points) and 22 s (120 k-points) on 4 vCPUs (Intel Xeon).", "r²SCAN single point with band energies (11 atoms, 30 k-points, bands at 78 k-points): 10 s on 16 vCPUs (Intel Xeon).", "r²SCAN single point with band energies, 2 runs (11 atoms, 30 k-points): 14 s (bands at 15 k-points) and 22 s (bands at 38 k-points) on 4 vCPUs (Intel Xeon).", "HSE06 single point with band energies (11 atoms, 18 k-points, bands at 7 k-points): 18 s on 16 vCPUs (Intel Xeon).", "r²SCAN+SOC single point with band energies (11 atoms, 30 k-points, with a search for the band edges over many further k-points): 24 s on 16 vCPUs (Intel Xeon).", "r²SCAN+SOC single point with independent-particle optics (11 atoms, 30 k-points, 810-point k-mesh for the optics, 226 bands): 7.8 min on 16 vCPUs (Intel Xeon).", "r²SCAN single point with independent-particle optics (11 atoms, 30 k-points, 810-point k-mesh for the optics, 113 bands): 49 s on 16 vCPUs (Intel Xeon).", "r²SCAN single point with independent-particle optics (11 atoms, 48 k-points, 24-point k-mesh for the optics, 113 bands, k·p interpolation between the k-points): 70 s on 4 vCPUs (Intel Xeon).", "Together these used 2.7 vCPU-hours."]}}